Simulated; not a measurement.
{"formula": "CsTlCeF6", "space_group": "P312", "property": "band gap", "method": {"name": "HSE06, without phonons or spin–orbit coupling, but for the values that name the coupling", "program": "dft", "known_error": "In our three tests on gaps that end in an empty f level, HSE06 without spin–orbit coupling lay 0 to 1.1 eV above the measured optical gap."}, "notes": ["HSE06's band edges were sought on its k-mesh, at points where the ground state's bands lie at or near their edges, and where its own levels pointed to a narrower gap. So a place that symmetry doesn't fix is usually taken from those bands, and is only rough.", "The change that spin–orbit coupling makes to the gap is from HSE06 made self-consistent with it.", "In our tests on five halides of Tl or Pb, HSE06's gap with the coupling was 0.4 to 1.0 eV narrower than the measured one.", "Coordinates of k are in the reciprocal axes of the conventional cell."], "values": {"band_gap_eV": 3.71, "gap_type": "direct", "valence_top_at": "near k = (0.33, 0.33, 0.46)", "conduction_bottom_at": "near k = (0.33, 0.33, 0.46)", "least_direct_gap_eV": 3.71, "band_gap_with_spin_orbit_eV": 3.62, "least_direct_gap_with_spin_orbit_eV": 3.62}, "structure": {"cell": {"a": 6.857, "c": 5.517}, "sites": [["Cs", "1a", 0, 0, 0], ["Tl", "1d", "1/3", "2/3", 0.5], ["Ce", "1f", "2/3", "1/3", 0.5], ["F", "6l", 0.4035, 0.0626, 0.7113]], "relaxed_in": "r²SCAN", "starting_structure": "a calculated one from the Alexandria database"}, "ground_state": {"method": "r²SCAN", "program": "dft", "energy_above_hull_meV_per_atom": 64, "band_gap_eV": 2.37, "band_gap_with_spin_orbit_eV": 2.29, "magnetic_order": "none"}, "notes_on_the_results": {"notes": ["The conduction bands are as low at A, to within 0.01 eV."]}, "run_times": {"this_property": ["HSE06 single point with band energies, 2 runs (9 atoms): 16 s (3×3×3 k-mesh, bands at 2 k-points) and 58 s (4×4×4 k-mesh, bands at 1 k-point) on 16 vCPUs.", "HSE06+SOC single point with band energies (9 atoms, 3×3×3 k-mesh, bands at 2 k-points): 2.8 min on 16 vCPUs (Intel Xeon).", "Together these used 64 vCPU-minutes."]}}